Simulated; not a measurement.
{"material": "amorphous Si₅₇B₃₁Al₁₂ oxynitride with 57% N", "nominal_atomic_percent": {"Al": 5.02, "B": 12.98, "N": 33.14, "O": 25.0, "Si": 23.86}, "how_its_cells_were_made": "The learned potential PET-MAD-S 1.6 cooled 6 melts of about 100 atoms (starting temperature 3800 to 4300 K) at 110 to 120 K/ps, with its pressure corrected to DFT's, to 45% of their starting temperature, and then to 300 K in a few ps. VASP, in r²SCAN+rVV10 without spin, then relaxed each glass's atoms and volume at 0 K. Springs kept the hot anions from pairing. So fast a quench leaves more disorder than a real glass has, and the composition may really crystallise or unmix.", "cell": "Number 1 of 6. One cell's values scatter about the glass's.", "atoms_in_the_cell": {"Al": 5, "B": 13, "N": 34, "O": 26, "Si": 25}, "structure": {"method": "A learned potential's quench, last relaxed in r²SCAN+rVV10 by our DFT code.", "cubic_cell_side_angstrom": 10.76, "positions_angstrom": {"Al": [[7.32, 0.86, 2.77], [5.2, 8.76, 9.52], [8.46, 4.53, 7.09], [0.14, 1.12, 9.98], [10.1, 9.66, 1.08]], "B": [[8.54, 10.27, 4.85], [10.25, 3.5, 0.73], [4.94, 4.72, 2.72], [4.6, 7.54, 6.43], [10.13, 0.35, 3.25], [6.97, 6.21, 2.84], [0.97, 5.16, 3.44], [2.66, 6.77, 2.71], [1.22, 10.72, 3.06], [0.36, 2.69, 3.07], [7.29, 9.83, 0.74], [4.85, 6.44, 8.73], [1.46, 6.11, 9.57]], "N": [[2.62, 3.12, 0.92], [4.48, 3.4, 3.02], [0.16, 2.92, 10.37], [2.94, 0.76, 7.48], [4.16, 1.28, 4.87], [6.73, 0.26, 1.13], [4.82, 7.73, 7.94], [9.56, 9.99, 5.86], [8.79, 0.27, 3.64], [7.0, 5.47, 6.46], [0.83, 3.76, 3.88], [1.79, 5.27, 6.23], [2.53, 7.47, 3.93], [4.6, 5.12, 7.9], [4.46, 5.13, 1.4], [5.87, 5.51, 3.51], [0.5, 1.21, 3.29], [5.01, 6.94, 10.09], [9.67, 4.54, 5.75], [8.02, 6.38, 3.87], [8.67, 7.02, 10.13], [3.19, 7.48, 6.3], [4.61, 10.52, 9.8], [4.84, 9.57, 3.63], [0.33, 6.2, 4.24], [2.24, 3.42, 8.56], [2.47, 10.16, 3.24], [5.66, 7.57, 5.43], [3.66, 7.58, 1.85], [1.92, 5.18, 10.53], [1.99, 5.55, 2.48], [9.72, 8.9, 8.11], [6.64, 6.84, 1.55], [0.1, 6.37, 9.28]], "O": [[2.59, 9.2, 8.71], [10.47, 0.76, 8.32], [7.23, 9.83, 4.96], [6.53, 1.93, 3.8], [0.06, 8.63, 10.7], [9.85, 0.42, 0.41], [0.81, 2.58, 6.38], [9.56, 4.7, 0.56], [0.05, 9.87, 2.73], [9.16, 7.19, 5.95], [8.35, 9.03, 1.29], [5.1, 2.33, 0.33], [2.42, 6.65, 8.74], [6.77, 8.95, 10.5], [8.05, 0.67, 7.4], [8.86, 4.62, 8.74], [4.92, 9.91, 6.29], [1.89, 0.68, 10.0], [6.84, 1.38, 9.52], [0.82, 8.03, 6.22], [5.47, 3.61, 5.56], [10.28, 3.01, 2.01], [7.06, 3.26, 7.59], [3.29, 3.2, 6.45], [5.5, 1.42, 7.25], [4.12, 1.0, 2.14]], "Si": [[7.64, 7.63, 0.47], [5.86, 4.35, 6.94], [4.92, 6.69, 1.0], [10.04, 8.43, 6.47], [3.43, 8.67, 3.17], [5.75, 9.22, 5.04], [10.08, 7.91, 9.47], [6.63, 6.2, 4.98], [4.32, 0.66, 6.46], [2.76, 4.81, 1.17], [5.7, 0.91, 10.58], [9.46, 10.58, 7.52], [9.49, 6.02, 4.82], [2.17, 2.29, 7.25], [3.91, 0.26, 3.54], [3.0, 0.0, 9.08], [9.49, 5.49, 9.89], [4.04, 2.52, 1.57], [2.99, 7.89, 7.9], [1.72, 6.88, 5.38], [5.16, 2.6, 4.36], [1.73, 3.49, 10.17], [2.97, 4.55, 7.37], [6.91, 1.65, 7.95], [0.57, 4.05, 5.61]]}}, "density": {"method": "The volume that VASP's r²SCAN+rVV10 gave after the learned potential's quench.", "known_error": "It was 4% from the measured density (root mean square) in 45 oxide glasses and dense films.", "g_per_cm3": 2.49}, "thermal_conductivity": {"method": "Calculated by the harmonic theory of Allen and Feldman, in r²SCAN+rVV10 without spin, by our plane-wave PAW DFT code. That relaxed the cell's atoms again at its volume, to 0.003 eV/Å, and found its force constants by perturbation theory, at 500 eV and Γ. They were interpolated to 4×4×4 wavevectors, with the long-ranged forces of the Born charges. A mode's diffusivity sums its couplings to the others by the heat flux, and we gave that sum's delta function a Gaussian's standard deviation of 1.8 meV, which is four spacings of the lower half of the modes. The modes have Bose–Einstein statistics, and the structure is frozen at every temperature. Anharmonicity, the long free paths of sound waves, any electrons' heat and a film's interfaces are left out.", "known_error": "It usually reads low, and it failed its check on films. For about 55 bulk oxide glasses at room temperature, it gave a median 0.8 of the measured value, and 0.65 to 1.1 for eight in ten. About a quarter of those were measured as diffusivities, which we multiplied by our own heat capacities. For 19 oxide and nitride films the median was 0.8 too, but that range was 0.5 to 1.6, and it predicted the changes between one laboratory's films no better than assuming none. In–Zn and In–Ga–Zn oxides read 0.45 to 0.75, and no oxide of Hf or Zr could be checked. Other temperatures are nearly unchecked, and the cold values can be much lower still, as Si₃N₄'s was at 100 K.", "at_300_k_w_per_m_k": 1.07, "along_x_y_and_z_at_300_k_w_per_m_k": [1.03, 1.14, 1.06], "by_temperature_w_per_m_k": {"100 K": 0.434, "150 K": 0.666, "200 K": 0.841, "250 K": 0.973, "300 K": 1.07, "400 K": 1.21, "500 K": 1.3, "600 K": 1.36}}, "dielectric_response": {"method": "Perturbation theory in r²SCAN+rVV10 by our DFT code, on a shifted 2×2×2 mesh, with the ions' part from the harmonic modes at Γ. One soft mode can dominate that part in a cell.", "known_error": "These weren't themselves checked against measurements. In 356 oxide cells both constants were a median 2% above those of a method in VASP, whose static constant erred by about 25% against measured oxides. That one was 1.6 to 1.8 times too high for five of nine films with much La or Zr, and only 0.4 to 0.6 of the four highest measured constants, those of Nb₂O₅, SrTa₂O₆, LaLuO₃ and a bismuth borate.", "electronic_dielectric_constant": 3.08, "static_dielectric_constant": 5.88, "mean_born_charges_e": {"Al": 2.7, "B": 2.09, "N": -2.15, "O": -1.85, "Si": 3.22}}, "run_times": ["r²SCAN+rVV10 relaxation, perturbation theory with a field and Allen–Feldman sums in our DFT code (103 atoms): 385 s on 16 vCPUs (AMD EPYC)."]}